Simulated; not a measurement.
{"formula": "NaNpO(PO4)", "space_group": "C2/c", "property": "effective masses", "method": {"name": "r²SCAN without spin–orbit coupling or phonons, as the bare bands' conductivity masses, averaged over each edge's carriers at 300 K", "program": "The DFT code and BoltzTraP2 26.3.1"}, "notes": ["A carrier's mass is the harmonic mean over directions.", "The distance to the next band is the least at one k-point, among the states within 0.1 eV of the edge.", "A density-of-states mass is that of one band with both spins which would hold as many carriers.", "The moments are held in their order, which a real crystal may have lost at 300 K. Another order, even of nearly the same energy, can halve or double a heavy mass.", "In reality an actinide's 5f bands are much changed by spin–orbit coupling and by correlation, which are left out, so the figures for any edge that is made of them are only a rough guide.", "Coordinates of k are in the reciprocal axes of the conventional cell.", "The remaining notes are on the crystal's structure and ground state.", "A partly filled 5f shell has several states in r²SCAN, and a calculation can end in one that is up to 0.1 eV per atom above the lowest, with another gap and another ranking of the magnetic orders.", "The ground state's moments on neptunium are the spins alone, without the orbital moments that spin–orbit coupling brings. The real moments on neptunium, and their order, may be quite different, or they may vanish.", "r²SCAN puts the filled 5f levels of neptunium too high and the empty ones too low, so the real gap may be much wider than r²SCAN's, as it was by 1.5 to 2 eV in our tests of three dioxides.", "r²SCAN can choose the wrong magnetic order, or give one to a crystal that really has none."], "caution": "Some of these results are doubtful; see the notes after them.", "structure": {"cell": {"a": 7.18, "b": 9.029, "c": 7.772, "beta": 113.69}, "sites": [["Na", "4e", 0, 0.3387, 0.25], ["Np", "4a", 0, 0, 0], ["P", "4e", 0, 0.6713, 0.25], ["O", "4e", 0, 0.0892, 0.25], ["O", "8f", 0.0954, 0.2298, 0.6444], ["O", "8f", 0.1618, 0.4314, 0.8908]], "relaxed_in": "r²SCAN", "starting_structure": "a calculated one from the Alexandria database"}, "values": {"electron_mass_mₑ": 4.4, "electron_masses_by_direction_mₑ": {"at 2° from c": 1.6, "along b": 30, "at 2° from the normal to the bc plane": 39}, "electron_density_of_states_mass_mₑ": 4.8, "effective_density_of_conduction_states_at_300_K_per_cm3": 2.7e+20, "conduction_bottom_at": "Γ", "distance_to_the_next_conduction_band_of_its_spin_eV": 0.06, "distance_to_the_conduction_bottom_of_the_other_spin_eV": 0.47, "hole_mass_mₑ": 4.6, "hole_masses_by_direction_mₑ": {"along c": 1.7, "along b": 34, "normal to the bc plane": 39}, "hole_density_of_states_mass_mₑ": 4.8, "effective_density_of_valence_states_at_300_K_per_cm3": 2.6e+20, "valence_top_at": "zone-boundary point k = (0, 1, 0)", "distance_to_the_next_valence_band_of_its_spin_eV": 0.12, "distance_to_the_valence_top_of_the_other_spin_eV": 2.27}, "ground_state": {"method": "r²SCAN", "program": "dft", "energy_above_hull_meV_per_atom": 21, "magnetic_order": "ferromagnetic", "kind_of_order_is_decided_in_this_method": false}, "notes_on_the_results": {"notes": ["The gap of these bands, 1.29 eV, is well under HSE06's, 3.21, so their edges may be other states than the real ones, or have other shapes.", "The remaining notes are on the crystal's structure and ground state.", "The magnetic order is undecided, since the lowest states are too close to rank with confidence.", "The gap depends on the order: in r²SCAN and on the same k-points, another state, with opposed spins and no net moment, has a gap that is 0.05 eV wider."], "on_the_method": {"known_error": "We have no test on magnets or on bands as narrow as its electrons' and holes', whose masses depend strongly on the functional, and whose real carriers often hop as small polarons."}}, "run_times": {"this_property": ["r²SCAN single point with band energies, 5 runs (16 atoms, 192 k-points, spin-polarised): from 80 s (bands at 72 k-points) to 3.2 min (bands at 320 k-points) on 16 vCPUs (Intel Xeon), summing to 12 min.", "BoltzTraP2, band interpolation and Boltzmann transport (16 atoms, 11 bands, 398 irreducible k-points): 9 s on 4 vCPUs (AMD EPYC).", "Together these used 3.1 vCPU-hours."]}}